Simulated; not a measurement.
{"fragment": "COOH", "formula": "CHO2", "covered_by": "(Cp)*, 3 in the cell, or 1.9 a nm²", "abbreviations": {"Cp": "cyclopentadienyl, C5H5"}, "face": "Ir(111)", "about": "Part of a network of reactions for the thermal atomic layer deposition of Ir on itself. The slab was cut from the crystal at rev-vdW-DF2's lattice (a = 3.859 Å), and is 11.1 Å thick, with its lowest 67% of atoms held. In rev-vdW-DF2's tests of this slab with Cl, CO and an adatom, a finer k-mesh than the energies' moved an energy of adsorption by up to 0.02 eV (1.0%), a wider cell (where the site was the same) by 0.05 eV (2.3%), and more held layers by 0.06 eV (2.9%), where the percentages are of those energies' mean size.", "method": "Plane-wave PAW DFT in our DFT code. rev-vdW-DF2 made the structures and vibrations, from starts that learned potentials proposed, and r²SCAN+rVV10, optB88-vdW and RPBE are single points on those structures. optB88-vdW is close kin to rev-vdW-DF2, so their agreement shows little. RPBE has no dispersion, so it binds large fragments too weakly, to the slab and to each other. A star marks what is adsorbed. Energies are electronic, with no zero-point energy unless they say so. PET-MAD ran with D3 dispersion. The slab is Ir150, with its lowest 100 atoms held, in a cell of 1.61 nm² by 27.5 Å, with a dipole correction. Its k-mesh is 2×2 shifted for structures and 3×3 shifted for energies, which are extrapolated from a Gaussian smearing of 0.2 eV. Each energy had a search for lower electronic states. rev-vdW-DF2's also tested for a magnet, and the other methods have spin only where it found one. In a bond or a structure the slab's atoms are marked (s) and the layer's (l), and z is from the slab's highest atom under the layer alone. Atoms count as bonded within 1.22 times the sum of their covalent radii plus 0.1 Å, and hollows of different stacking aren't told apart. Wavenumbers are with the slab held still, so by the reduced mass the stretch of a bond to one of its atoms is too low, by up to about half where that atom is much the lighter. The layer is held still too, so the stretch of a heavy atom's bond to one of its light atoms can be several times too low. The layer's copies are spectators, and whatever the equation names is added to them. Every structure has that same count, which stay whole on the slab but are arranged anew, and its energy is taken against the layer alone, as its own search arranged it, which needn't be the lowest way. What is added can squeeze the spectators into the rest of a small cell, which can cost more than on a wide face at this coverage. Only a metal atom that is added, bare or in a complex, may bond to spectators, and not if one of its ligands is their like. Any other bond to one counts as another species, and so as another step. Whether such a layer would form, or last at a process's temperature, isn't tested here.", "the_layer_alone_in_rev-vdW-DF2": {"copies_by_their_bonds": {"C to 1 Ir (×5)": 3}}, "known_errors": ["Against 9 binding energies of H, O and small molecules on Ru, Rh and Ir, derived from measurements, the mean absolute error was 0.33 eV (29% of the mean size) in rev-vdW-DF2, 0.49 (43%) in r²SCAN+rVV10, 0.33 (29%) in optB88-vdW and 0.29 (25%) in RPBE. In rev-vdW-DF2, all of them were too strong. RPBE's error is mostly that of NH₃ and two alkanes, which it binds too weakly or not at all. In rev-vdW-DF2, 7 differences between them of over 0.2 eV (0.61 on average) were 25% off, and 100% had the right sign. So rev-vdW-DF2 missed our pass mark (0.2 eV and 25%, with differences under 50% off and 85% right in sign). Trends between faces are barely tested. No measured case had a halogen, a precursor or a large ligand, or was on Mo or a compound.", "That check is of clean faces. Among spectators only two values were checked, water's binding among O on Ru and CO's barrier to burning among O on Rh (with 0.44 of a layer, against the measured 0.5), and the mean absolute error was 0.18 eV (20% of the mean size) in rev-vdW-DF2, 0.33 (37%) in r²SCAN+rVV10, 0.18 (21%) in optB88-vdW and 0.27 (30%) in RPBE. These are too few for a pass.", "A lower arrangement may exist. A fragment that is no step's reactant has seldom had such a start.", "Of 161 random states and tops on covered faces, a search twice as long from another seed found one lower by over 0.1 eV for 29 (18%), by 1.12 eV at most, and only a higher one for 25. It found one for 1 of the 2 that had none.", "In 14 random cases with no spin in the narrower cells, VASP's r²SCAN+rVV10 gave the saddles' heights over their two ends within 0.008 eV of this program's on average (1.0% of their mean size), and 0.04 eV at worst."], "search": "The learned potential PET-MAD relaxed 73 starts, and then 32 changes to the lowest. Some were set aside, as it bonded to a spectator (5 starts). Another learned potential relaxed the lowest again. DFT relaxed 4 of the proposed structures.", "reaction": "2 H2O(g) + CH4(g) → COOH* + 3.5 H2(g)", "its_energy_eV": {"covered": {"rev-vdW-DF2": 1.03, "r²SCAN+rVV10": 1.05, "optB88-vdW": 0.95, "RPBE": 2.02, "range": "1.07 eV, 85% of their mean size (0.10 eV without RPBE)", "signs": "agree"}, "clean": {"rev-vdW-DF2": 1.02, "r²SCAN+rVV10": 1.05, "optB88-vdW": 0.98, "RPBE": 1.9}}, "rise_from_the_clean_face_eV": {"rev-vdW-DF2": 0.0, "r²SCAN+rVV10": 0.01, "optB88-vdW": -0.03, "RPBE": 0.12, "range": "0.15 eV, of values near zero (0.04 eV without RPBE)", "signs": "too near zero to tell"}, "in_rev-vdW-DF2": {"bonded": "O to 1 Ir; C to 1 Ir", "bonded_on_the_clean_face": "O to 1 Ir; C to 1 Ir", "bonds_to_the_slab_Å": {"O1–Ir(s)": [2.23], "C2–Ir(s)": [1.98]}, "own_bonds_Å": {"O1–C2": 1.27, "C2–O3": 1.35, "O3–H4": 0.98}, "bader_charge_e": -0.35, "bader_charges_e": {"O1": -1.08, "C2": 1.25, "O3": -1.08, "H4": 0.57}, "work_function_eV": {"the_layer_alone": 4.04, "with_it": 4.15}, "wavenumbers_cm-1": "68 133 192 296 363 544 605 696 1115 1223 1427 3508", "to_the_nearest_spectators_Å": ["C2–H(l) 2.50", "O1–H(l) 2.87", "O3–H(l) 3.09"], "structure_Å": "O1 0.00 0.00 1.96; C2 0.61 -1.10 1.76; O3 0.85 -1.82 2.87; H4 1.31 -2.63 2.56; Ir(s) -0.21 0.70 -0.15; Ir(s) 1.14 -1.66 -0.05; H(l) 2.25 0.61 2.56; H(l) -2.20 1.79 2.40; H(l) -1.82 -3.33 2.48"}, "notes": ["Some of the clean face's values are from a cell of another width."], "run_times": ["a search for a fragment's layers with the learned potential PET-MAD (230 atoms): 4,885 s on 16 vCPUs (AMD EPYC).", "anneals by molecular dynamics, and relaxations with a learned potential, and not DFT (180 atoms): 146 s on one shared H100.", "relaxations with a learned potential, and not DFT, 2 runs (180 to 184 atoms): 1 to 2 s each on one shared H100.", "rev-vdW-DF2 relaxation of a slab in our DFT code, 8 runs (180 to 184 atoms): 257 to 659 s each on 16 vCPUs (AMD EPYC, Intel Xeon).", "a run of our DFT code that needed more memory, 3 runs (180 to 184 atoms): 338 to 828 s each on 16 vCPUs (AMD EPYC, Intel Xeon).", "rev-vdW-DF2 single point on a slab in our DFT code, with a search for lower electronic states, 3 runs (180 to 184 atoms): 683 to 957 s each on 32 vCPUs (AMD EPYC, Intel Xeon).", "a search for a fragment's poses with the learned potential PET-MAD (154 atoms): 1,000 s on 16 vCPUs (AMD EPYC).", "a search for a fragment's poses among spectators with the learned potential PET-MAD (184 atoms): 584 s on 16 vCPUs (AMD EPYC).", "r²SCAN+rVV10 single point on a slab in our DFT code, with a search for lower electronic states, 2 runs (180 to 184 atoms): 1,218 to 1,326 s each on 16 vCPUs (Intel Xeon).", "optB88-vdW single point on a slab in our DFT code, with a search for lower electronic states, 2 runs (180 to 184 atoms): 444 to 811 s each on 16 vCPUs (Intel Xeon).", "RPBE single point on a slab in our DFT code, with a search for lower electronic states, 2 runs (180 to 184 atoms): 559 to 729 s each on 16 vCPUs (Intel Xeon).", "rev-vdW-DF2 single point on a slab in our DFT code, with a search for lower electronic states (180 atoms): 213 s on 16 vCPUs (Intel Xeon).", "rev-vdW-DF2 force constants of an adsorbate by finite differences in our DFT code (184 atoms): 2,535 s on 16 vCPUs (Intel Xeon)."]}